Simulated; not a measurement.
{"formula": "SrH2", "space_group": "Pnma", "property": "relaxed structure and ground state", "method": {"name": "MS2", "program": "VASP 6.6.1", "in_general": "The crystal is relaxed with density functional theory in VASP, a plane-wave PAW code, using MS2, a meta-GGA functional, with spin. DFT starts from a learned potential's guess (PET-MAD or PET-OMat) where that lies near the starting structure, and from the starting structure too where the guess goes far. A few collinear magnetic orders are tried wherever a moment survives, and the relaxation keeps the starting symmetry unless such an order lowers it. All this is at 0 K, for perfectly ordered crystals, without zero-point energy, spin–orbit coupling, a Hubbard U or long-range dispersion forces. VASP gives the energies, forces and stresses, and our own optimiser moves the atoms and the cell, with the stress corrected for the finite cutoff. In our tests, runs on one structure settled in states up to 0.17 eV per atom apart, and volumes were up to 8% too small."}, "structure": {"cell": {"a": 6.326, "b": 3.835, "c": 7.283}, "sites": [["Sr", "4c", 0.2397, 0.25, 0.1113], ["H", "4c", 0.3547, 0.25, 0.4276], ["H", "4c", 0.4735, 0.25, 0.8217]], "relaxed_in": "MS2", "starting_structure": "a measured one, of the deuterated compound, from the Crystallography Open Database", "before_relaxation": {"space_group": "Pnma", "cell": {"a": 6.361, "b": 3.857, "c": 7.303}, "sites": [["Sr", "4c", 0.2393, 0.25, 0.1105], ["H", "4c", 0.37, 0.25, 0.42], ["H", "4c", 0.45, 0.25, 0.83]]}}, "values": {"volume_Å3_per_atom": 14.72, "density_g_per_cm3": 3.37, "formation_energy_eV_per_atom": -0.658, "band_gap_eV": 3.61, "least_direct_gap_eV": 4.38, "magnetic_order": "none"}, "measured": ["Measured at 293 K: a = 6.361 Å, b = 3.857 Å and c = 7.303 Å (European Journal of Solid State and Inorganic Chemistry 33, 453, 1996; COD 4030810). That crystal had deuterium in place of hydrogen. The relaxed volume is 1.4% smaller. In the measured cell, the relaxed fractional coordinates put every atom but H within 0.01 Å of its measured place, and every H within 0.17 Å."], "notes_on_the_results": {"notes": ["Relaxed SrH₂: space group Pnma, 12 atoms in the primitive cell, 14.72 Å³ per atom, 3.37 g/cm³", "Neighbours: Sr has 9 H at 2.41 to 2.80 Å. H1 has 4 Sr (2 at 2.41, 1 at 2.42 and 1 at 2.45 Å). H2 has 5 Sr (1 at 2.58, 2 at 2.68 and 2 at 2.80 Å). The shortest Sr–Sr distance is 3.75 Å.", "DFT ends in this structure both from the starting structure and from a learned potential's guess.", "Formation energy: −0.658 eV per atom, from fcc Sr (space group Fm-3m) and H₂ molecules.", "Magnetism: no moments survive from a start with parallel spins.", "Band gap (MS2): 3.61 eV, indirect, from Γ to a point near k = (0.46, 0.37, 0). The least direct gap is 4.38 eV, at a point near k = (0, 0, 0.28). Here k is in the reciprocal axes of the conventional cell."]}, "run_times": {"this_calculation": ["VASP, MS2 single point, 3 runs (12 atoms): from 86 s (108 k-points) to 97 s (45 k-points, spin-polarised, light settings) on 4 vCPUs (AMD EPYC), summing to 4.6 min.", "The learned potential PET-OMat, finite-difference Hessian to precondition DFT's relaxation, 2 runs (12 atoms): 7 to 8 s each on 4 vCPUs (Intel Xeon).", "VASP, MS2 relaxation, 2 runs (12 atoms): 2.8 min (24 k-points, 4 steps) and 3.4 min (45 k-points, 3 steps) on 4 vCPUs (AMD EPYC).", "VASP, MS2 single point with band energies (12 atoms, 54 k-points, bands at 119 k-points): 8.1 min on 4 vCPUs (Intel Xeon).", "Together these used 77 vCPU-minutes."]}}